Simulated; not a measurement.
{"formula": "ZnCr1.5Fe0.5O4", "space_group": "Fd-3m", "property": "random alloy", "of": {"alloy": "Zn(Cr1-xFex)2O4", "x": 0.25}, "method": {"name": "r²SCAN+U (U = 1 eV on Cr and 2.5 eV on Fe) on a special quasirandom cell of 56 atoms, at 0 K and without the entropy of mixing; the gap is HSE06's without spin–orbit coupling, from that cell's highest filled level to its lowest empty one", "program": "The DFT code, and icet 4.0 for the arrangement", "known_error": "In our tests on 44 magnetic insulators of 3d metals, HSE06 missed the measured gap, mostly an edge of absorption, by 0.7 eV on average, and was usually too wide."}, "notes": ["Those differ slightly, which adds to the error of any difference between the runs, and can by itself fail a check.", "The gap is that of one small arrangement, whose outermost levels may lie on a few atoms, so it can differ in a larger cell.", "r²SCAN+U can choose the wrong magnetic order for an end member, or give one to a crystal that really has none.", "The cell holds only 4 Fe atoms, so it is a rough stand-in for a random alloy.", "The distances are means over each shared site's 6 nearest atoms.", "The formation energy is relative to hcp Zn, Cr's fitted energy, Fe's fitted energy and O₂'s fitted energy."], "caution": "Some of these results are doubtful; see the notes after them.", "structure": {"origin_choice": 2, "cell": {"a": 8.358}, "sites": [["Zn", "8a", 0.125, 0.125, 0.125], [{"Cr": 0.75, "Fe": 0.25}, "16d", 0.5, 0.5, 0.5], ["O", "32e", 0.2609, 0.2609, 0.2609]], "relaxed_in": "r²SCAN+U", "starting_structure": "one between the relaxed ZnCr2O4 and ZnFe2O4, both begun in the structure of ZnCr2O4, which is a measured one from the Crystallography Open Database"}, "values": {"band_gap_eV": 3.46, "mixing_energy_meV_per_atom": 0.5, "interaction_parameter_eV_per_shared_site": 0.01, "formation_energy_eV_per_atom": -2.122, "net_spin_moment_μB_per_atom": 0.0, "mean_sizes_of_spin_moments_in_atomic_spheres_μB": {"Cr": 2.43, "Fe": 3.99}, "density_g_per_cm3": 5.35, "volume_Å3_per_atom": 10.43, "volume_above_vegards_law_percent": 0.0, "mean_nearest_neighbour_distances_Å": {"Cr–O": 2.0, "Fe–O": 2.02}}, "ground_state": {"method": "r²SCAN+U", "program": "dft", "energy_above_hull_meV_per_atom": 1}, "notes_on_the_results": {"notes": ["The cell's spins were started in the antiferromagnetic order that was found for ZnCr2O4. No other start was tried, so a lower state may exist, and a real alloy's spins may be disordered. The mixing energy is taken from each end member's own lowest state, which for ZnFe2O4 is antiferromagnetic.", "The search for the arrangement kept half of the Fe atoms on the sites of each direction of spin, as a random alloy has them on average.", "ZnCr2O4 has no spin on some or all of the sites of O, whose spins were started in both directions, which needn't be their own order.", "The structure is the supercell's average, in ZnCr2O4's symmetry, and the atoms lie up to 0.04 Å from its sites. A learned potential took the relaxation's first steps, and DFT finished it.", "Another structure of this formula, one from the Materials Project in space group R-3m, is level with the crystal, and has nearly the same volume."]}, "run_times": {"this_property": ["r²SCAN+U single point, 8 runs: from 5 s (14 atoms, 4×4×4 k-mesh, light settings) to 15 s (28 atoms, 32 k-points, spin-polarised, light settings) on 4 vCPUs (AMD EPYC), summing to 78 s.", "r²SCAN+U single point, 2 runs (spin-polarised): 15 s (28 atoms, 150 k-points) and 9.5 min (56 atoms, 96 k-points) on 16 vCPUs.", "r²SCAN+U relaxation, 2 runs (14 atoms, 4×4×4 k-mesh, spin-polarised, 5 steps): 13 to 15 s each on 4 vCPUs (AMD EPYC).", "r²SCAN+U relaxation, 3 runs (spin-polarised): from 12 s (28 atoms, 36 k-points, 5 steps) to 3.8 min (56 atoms, 3×3×3 k-mesh, 4 steps) on 16 vCPUs, summing to 4.3 min.", "r²SCAN+U single point with band energies, 5 runs (spin-polarised): from 30 s (28 atoms, 150 k-points, bands at 19 k-points) to 25 min (56 atoms, 96 k-points, bands at 97 k-points) on 16 vCPUs, summing to 31 min.", "The learned potential PET-OMat, first guess at the structure, which DFT may not use (14 atoms): 11 s on 4 vCPUs (AMD EPYC).", "r²SCAN+U single point, 8 runs (spin-polarised): from 7 s (14 atoms, 4×4×4 k-mesh, light settings) to 17 s (28 atoms, 32 k-points, light settings) on 4 vCPUs (AMD EPYC), summing to 93 s.", "r²SCAN+U single point (28 atoms, 216 k-points, spin-polarised): 23 s on 16 vCPUs (AMD EPYC).", "r²SCAN+U relaxation (14 atoms, 4×4×4 k-mesh, spin-polarised, 6 steps): 13 s on 4 vCPUs (AMD EPYC).", "r²SCAN+U relaxation, 2 runs (28 atoms, 36 k-points, spin-polarised): 11 s (4 steps) and 13 s (5 steps) on 16 vCPUs (AMD EPYC).", "r²SCAN+U single point, 2 runs (14 atoms, 4×4×4 k-mesh): 6 s (light settings) and 19 s (spin-polarised) on 4 vCPUs (AMD EPYC).", "r²SCAN+U single point with band energies, 2 runs (28 atoms, 216 k-points, spin-polarised): 28 s (bands at 28 k-points) and 60 s (bands at 65 k-points) on 16 vCPUs (AMD EPYC).", "The learned potential PET-OMat, relaxations of the shaken end members, with the choice of their supercell (56 atoms): 28 s on 4 vCPUs (Intel Xeon).", "icet and the learned potential PET-OMat, search for a special quasirandom structure, and its relaxation to start DFT from, 2 runs (56 atoms): 34 to 49 s each on 4 vCPUs (AMD EPYC).", "HSE06 single point with band energies (56 atoms, 12 k-points, bands at 1 k-point, spin-polarised): 2.6 min on 32 vCPUs (Intel Xeon).", "Together these used 14 vCPU-hours.", "Its runs, timed or not, include those on its pure end members."]}}